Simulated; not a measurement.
{"formula": "AgAlO2", "space_group": "Pna2_1", "property": "surface energy and band edges", "of": {"face": "(0 1 0)", "termination": "O, with AgAl at 0.31 Å beneath it as cut"}, "method": {"name": "r²SCAN on a slab, with HSE06 for the band edges that are marked so", "program": "dft", "known_error": "In our tests on ten faces, ionisation energies were on average 0.4 eV off in HSE06 and 0.8 in r²SCAN, and up to 1.1 and 1.7 too low (MgO), and seven faces' affinities 0.3 and 0.4 eV off on average, and up to 0.9 and 1.2; the surface energy is untested."}, "notes": ["The band edges are the crystal's own, and leave out the face's states in the gap.", "The cut breaks 6.8 Ag–Ag (3.14 Å), 6.8 Ag–O (2.34 Å) and 6.8 Al–O (1.76 Å) bonds per nm², for the two new faces together.", "The Ag–Ag pairs were taken for bonds by their distances alone. Here those atoms are at most weakly bonded to each other, so those pairs are better read as contacts.", "The slab is bare and stoichiometric. A learned potential (PET-OMat) chose its cut and starting positions, from which r²SCAN relaxed it, with its middle held. A reconstruction may have been missed.", "The remaining notes are on the crystal's structure and ground state.", "A real form can lie above another if it is made at high pressure or temperature. DFT can also misrank two forms, as r²SCAN puts rutile above anatase, and hcp Co above bcc.", "r²SCAN puts Cu's and Ag's filled d levels too high, so such a compound's gap is typically 0.8 to 1.5 eV too narrow, and can close."], "structure": {"cell": {"a": 5.395, "b": 6.97, "c": 5.417}, "sites": [["Ag", "4a", 0.053, 0.135, 0], ["Al", "4a", 0.0643, 0.6245, -0.0002], ["O", "4a", 0.0313, 0.5682, 0.3145], ["O", "4a", 0.1217, 0.1735, 0.4355]], "relaxed_in": "r²SCAN", "starting_structure": "a measured one from the Crystallography Open Database", "slab": {"atoms": 48, "thickness_A": 20.9, "surface_cell": {"a": 5.39, "b": 5.42, "gamma": 90.0}}}, "values": {"surface_energy_J_per_m2": 1.56, "ionisation_energy_eV": 6.4, "electron_affinity_eV": 5.12, "ionisation_energy_hse06_eV": 7.21, "electron_affinity_hse06_eV": 4.83, "gap_at_face_eV": 0.87, "filled_surface_states_above_valence_top_eV": 0.41, "tensile_surface_stress_averaged_over_directions_N_per_m": -0.2, "outer_atoms_move_out_from_slab_middle_A": {"O": -0.01}}, "ground_state": {"method": "r²SCAN", "program": "dft", "energy_above_hull_meV_per_atom": 83, "magnetic_order": "none"}, "notes_on_the_results": {"notes": ["Another cut of this face gives 1.59 J/m².", "The remaining notes are on the crystal's structure and ground state.", "The crystal lies 83 meV per atom above another structure of this formula, a measured one (COD 1509232) in space group P6_3/mmc."]}, "run_times": {"this_property": ["The learned potential PET-OMat, first guess at the structure, which DFT may not use (16 atoms): 8 s on 4 vCPUs (AMD EPYC).", "The learned potential PET-OMat, screening and relaxations of candidate slabs, 3 runs (at most 128 atoms): from 2.2 min (1 face) to 15 min (13 faces) on 16 vCPUs (AMD EPYC), summing to 20 min.", "r²SCAN single point, 10 runs: from 16 s (48 atoms, 6 k-points, cell with vacuum) to 9.6 min (160 atoms, 35 k-points, cell with vacuum) on 16 vCPUs, summing to 19 min.", "r²SCAN single point, 12 runs: from 11 s (16 atoms, 72 k-points) to 35 s (32 atoms, 12 k-points, cell with vacuum) on 4 vCPUs (AMD EPYC), summing to 4.8 min.", "r²SCAN relaxation in a fixed cell, 8 runs (cell with vacuum): from 16 s (32 atoms, 9 k-points, 7 steps) to 2.5 min (80 atoms, 15 k-points, 8 steps) on 16 vCPUs, summing to 5.5 min.", "r²SCAN single point with band energies, 4 runs (cell with vacuum): from 66 s (48 atoms, 16 k-points, bands at 28 k-points) to 2.7 min (80 atoms, 24 k-points, bands at 29 k-points) on 16 vCPUs (AMD EPYC), summing to 6.5 min.", "r²SCAN single point with band energies, 2 runs (16 atoms, bands at 1 k-point): 10 s (32 k-points) and 14 s (90 k-points) on 4 vCPUs (AMD EPYC).", "HSE06 single point (16 atoms, 90 k-points): 22 s on 16 vCPUs (AMD EPYC).", "HSE06 single point, 4 runs (cell with vacuum): from 2.5 min (32 atoms, 9 k-points) to 14 min (48 atoms, 6 k-points) on 16 vCPUs (AMD EPYC), summing to 24 min.", "Together these used 21 vCPU-hours.", "These runs were for 5 cuts of its faces together."]}}